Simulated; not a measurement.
{"formula": "K3Ce3CdS8", "space_group": "C2/m", "property": "relaxed structure and formation energy", "method": {"name": "r²SCAN+rVV10", "program": "dft", "known_error": "On compounds with a large volume per atom in our tests, it missed measured formation enthalpies by 0.06 eV per atom and volumes by 1.7% on average. Its competing phases and elements may have used any of our builds. Put on one zero, their energies agreed within 0.13 meV per atom in nine of ten, but about one magnetic run in fifty ended in another state."}, "notes": ["A learned potential took the relaxation's first steps, and DFT finished it. No distortion of lower symmetry was looked for, except any that an order of spins or orbitals brings, so the crystal may be unstable against one.", "The hull is built from a list of measured and predicted phases of these elements, in the same method. Most of those were relaxed by a learned potential and then loosely by DFT, which in a few left the potential's cell as it was.", "The states at the Fermi level are averaged over about 0.1 eV.", "A label such as K1 counts that element's sites, in the structure's order.", "The formation energy is relative to bcc K, fcc Ce, hcp Cd and orthorhombic S₈.", "Our list of phases has no other structure of this formula, so none was compared.", "r²SCAN leaves the 4f electron of trivalent Ce at the Fermi level, which can make an insulator a metal. A partly filled 4f shell has several states in r²SCAN, and a calculation can end in one that is up to 0.1 eV per atom above the lowest.", "r²SCAN+rVV10 can give a metal moments that are too large, or that the real one lacks, and can choose the wrong order.", "The moment on Ce is the spin alone, without the orbital moment, which opposes the spin and is usually larger."], "caution": "Some of these results are doubtful; see the notes after them.", "values": {"formation_energy_eV_per_atom": -1.755, "energy_above_hull_meV_per_atom": 84, "cohesive_energy_eV_per_atom": 4.54, "band_gap_eV": 0.0, "states_at_fermi_level_per_eV_per_atom": 0.9, "unenhanced_sommerfeld_coefficient_mJ_per_K2_per_mol_of_atoms": 2.13, "density_g_per_cm3": 3.54, "volume_Å3_per_atom": 28.37, "magnetic_order": "ferromagnetic", "kind_of_order_is_decided_in_this_method": false, "net_moment_μB_per_formula_unit": 1.0, "dimensions_of_bonding": 3, "is_polar": false, "nearest_neighbours_Å": {"Cd–S": 2.73, "Ce–S": 2.74, "K–S": 3.2}, "neighbours": {"K1": "6 S (2 at 3.22 and 4 at 3.29 Å) [KS₆ octahedron, angles 74 to 106°]", "K2": "6 S (2 at 3.20, 2 at 3.21 and 2 at 3.26 Å) [KS₆ octahedron, angles 76 to 104°]", "Ce1": "6 S (4 at 2.79 and 2 at 2.81 Å) [CeS₆ octahedron, angles 85 to 95°]", "Ce2": "6 S (2 at 2.74, 2 at 2.76 and 2 at 2.77 Å) [CeS₆ octahedron, angles 87 to 93°]", "Cd": "6 S (4 at 2.73 and 2 at 2.89 Å) [CdS₆ octahedron, angles 86 to 94°]", "S1": "2 Ce at 2.77 Å, 1 Cd at 2.89 Å and 3 K (2 at 3.20 and 1 at 3.22 Å)", "S2": "3 Ce (2 at 2.76 and 1 at 2.81 Å) and 2 K at 3.26 Å", "S3": "1 Cd at 2.73 Å, 2 Ce at 2.74 and 2.79 Å and 2 K at 3.21 and 3.29 Å"}, "shortest_distances_of_other_pairs_Å": {"K–Ce": 3.77, "K–Cd": 3.77}, "lowest_mixture_of_other_formulas": [{"formula": "KCeS2", "space_group": "R-3m", "share_of_atoms": 0.533, "formation_energy_eV_per_atom": -2.144, "structure_is_from": "the Materials Project"}, {"formula": "KCe2S6", "space_group": "Immm", "share_of_atoms": 0.2, "formation_energy_eV_per_atom": -1.72, "structure_is_by_analogy": true}, {"formula": "CdS", "space_group": "P6_3mc", "share_of_atoms": 0.133, "formation_energy_eV_per_atom": -0.786, "structure_is_from": "the Materials Project"}, {"formula": "K2CeS3", "space_group": "C2/m", "share_of_atoms": 0.133, "formation_energy_eV_per_atom": -1.848, "structure_is_from": "Alexandria"}], "energy_above_that_mixture_meV_per_atom": 84}, "structure": {"cell": {"a": 14.03, "b": 8.041, "c": 7.544, "beta": 91.15}, "sites": [["K", "2a", 0, 0, 0], ["K", "4e", 0.25, 0.25, 0], ["Ce", "2d", 0, 0.5, 0.5], ["Ce", "4f", 0.25, 0.25, 0.5], ["Cd", "2c", 0, 0, 0.5], ["S", "4i", 0.1706, 0, 0.2926], ["S", "4i", 0.3333, 0, 0.7002], ["S", "8j", 0.0874, 0.2448, 0.6944]], "relaxed_in": "r²SCAN+rVV10", "before_relaxation": {"source": "a calculated one from the Alexandria database", "space_group": "C2/m", "cell": {"a": 14.186, "b": 8.095, "c": 7.652, "beta": 91.43}, "sites": [["K", "2a", 0, 0, 0], ["K", "4e", 0.25, 0.25, 0], ["Ce", "2d", 0, 0.5, 0.5], ["Ce", "4f", 0.25, 0.25, 0.5], ["Cd", "2c", 0, 0, 0.5], ["S", "4i", 0.1723, 0, 0.2928], ["S", "4i", 0.3348, 0, 0.6953], ["S", "8j", 0.0874, 0.2471, 0.6909]]}}, "notes_on_the_results": {"notes": ["Through its 6 S, each Ce shares edges with 4 Ce and 2 Cd. Through its 6 S, Cd shares edges with 6 Ce. That count leaves out K.", "The magnetic order is undecided, since the lowest states are too close to rank with confidence.", "Any gap is under 0.05 eV. Its Fermi level lies less than 0.1 eV above a gap of about 0.8 eV, with 1 electron between them for every 15 atoms, and less than 0.1 eV below a gap of about 0.3 eV, with 2 holes between them for every 15 atoms."]}, "run_times": {"relaxation_and_ground_state": ["The learned potential PET-MAD, first guess at the structure, which DFT may not use (15 atoms): 17 s on 4 vCPUs (Intel Xeon).", "r²SCAN+rVV10 single point (15 atoms, 24 k-points, spin-polarised): 46 s on 4 vCPUs (Intel Xeon).", "r²SCAN+rVV10 single point, 4 runs: from 14 s (15 atoms, 120 k-points, light settings) to 5.7 min (30 atoms, 128 k-points, spin-polarised) on 16 vCPUs (Intel Xeon), summing to 11 min.", "r²SCAN+rVV10 relaxation (15 atoms, 90 k-points, spin-polarised, 5 steps): 61 s on 16 vCPUs (Intel Xeon).", "r²SCAN+rVV10 single point, 10 runs (spin-polarised): from 1.7 min (30 atoms, 64 k-points, light settings) to 11 min (15 atoms, 216 k-points) on 16 vCPUs, summing to 44 min.", "r²SCAN+rVV10 single point, 2 runs (spin-polarised): 56 min (30 atoms, 128 k-points) and 3.5 h (60 atoms, 64 k-points) on 32 vCPUs (Intel Xeon).", "r²SCAN+rVV10 relaxation, with its SCF unconverged (60 atoms, 32 k-points, spin-polarised, 3 steps): 70 min on 16 vCPUs (Intel Xeon).", "r²SCAN+rVV10 relaxation (60 atoms, 32 k-points, spin-polarised, 5 steps): 3.1 h on 32 vCPUs (Intel Xeon).", "r²SCAN+rVV10 single point, with its SCF unconverged, 2 runs (spin-polarised): 9.3 min (30 atoms, 128 k-points) and 57 min (60 atoms, 64 k-points) on 16 vCPUs.", "r²SCAN+rVV10 single point with band energies, 2 runs (15 atoms, 256 k-points, spin-polarised): 7.5 min (bands at 11 k-points) and 11 min (bands at 153 k-points) on 16 vCPUs (Intel Xeon).", "Together these used 298 vCPU-hours."]}}